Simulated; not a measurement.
{"molecule": "BMe3(NCMe)", "what": "The cross section and rate for the ionisation of (acetonitrile)trimethylboron by electrons, with its polarisability, in the gas", "formula": "C5H12BN", "ligands": {"Me": "methyl", "NCMe": "acetonitrile"}, "about": "Each species is calculated as one molecule in vacuum, in its lowest form found. Molecules are chosen to fill series, and some have never been made.", "series": ["The ions of MMe3(NCMe), in the gas", "The ions of B(NCMe)X3, in the gas", "The ions of BMe3L (L neutral), in the gas"], "method": {"structure": "The lowest form found of the neutral, a singlet, from starts that the learned potential OrbMol-v2 proposed. It was relaxed in ωB97X-D3(BJ), in PySCF.", "cross_section": "The binary-encounter-Bethe (BEB) model of Kim and Rudd (Phys. Rev. A 50, 3954), a formula with no fitted constant, on the binding and kinetic energies of Hartree–Fock orbitals from PySCF 2.15.1. Those are in def2-TZVP. The level with the largest share (100%) of the orbital that ωB97X-D3(BJ)'s ion lacks is moved to ωB97M-V's vertical ionisation energy, as is any that lies above that, and the others keep Hartree–Fock's energies, which are often too deep. The rates depend strongly on those levels, so they're rougher than the peak. It's the total over all the ions that a collision gives, but leaves out excitation followed by autoionisation. Orbitals of like energies are listed together.", "on_G₀W₀'s_levels": "The same sum, on ωB97X-D3(BJ)'s orbitals in that basis, with their binding energies from PySCF's G₀W₀ (density-fitted, by analytic continuation), and with no level moved. Each estimates a band of the photoelectron spectrum, without spin–orbit coupling, though beyond about 20 eV a real band often breaks up into satellites. Levels that DFT puts deeper than 40 eV only keep DFT's energies, and are marked so. A level's make-up is Löwdin's, in the free atoms' orbitals.", "dipole_and_polarisability": "ωB97M-V without its VV10 term, in PySCF, with all electrons in x2c-TZVPPall and diffuse functions. The polarisability is the electronic part alone, from the dipole in small static fields."}, "checks_against_measurements": ["On 13 measured peak cross sections of main-group molecules (etchants, CO2 and halides of Si, Ga, Ge and Sn), BEB on Hartree–Fock's levels is off by a mean of 1.54 Å² (20.6%), and it misses the limits that were set beforehand (20% in values, 50% in their differences, and 85% of those with the right sign). Its mean signed error is -9.8%, and its largest is 3.71 Å². Its differences between related molecules are 38% off, and 10 of the 11 that are clearly not zero have the right sign. On those 13, BEB on G₀W₀'s levels is off by 22.7%, and misses the limits too. On 7 more (alcohols, oxides of nitrogen and C2H2), which are too few to judge, the two are off by 12.5% and 20.6%, or 16.1% and 19.5% with a rough value for SiMe4.", "The rates, and the cross sections away from the peak, aren't checked.", "On 240 measured photoelectron bands up to 20 eV, of 50 small closed-shell molecules with no metal (matched in order), G₀W₀ is off by a mean of 0.24 eV (1.6%) and at most 1.0 eV, which passes the limit of 3% that was set beforehand. On 58 measured first bands of closed shells, many with heavy atoms, G₀W₀ is off by a mean of 0.15 eV (1.3%) and at most 0.5 eV, which passes the limit of 3% that was set beforehand. Radicals' aren't checked.", "On 16 measured polarisabilities (of hydrides, halides, three metallocenes and OsO4), ωB97M-V is off by a mean of 0.31 Å³ (3.6%), which passes the limit of 6% that was set beforehand, as do its trends. It had no case like this one, so this counts as unchecked."], "vertical_ionisation_energy_eV": {"ωB97M-V": 9.26, "PBE0-D3(BJ)": 9.04, "r²SCAN-D4": 8.88, "B2GP-PLYP-D3(BJ)": 9.29, "CCSD(T)": 9.45}, "Hartree–Fock_orbitals_[binding_eV,kinetic_eV,electrons]": [[10.3, 32.5, 4, "moved to the ionisation energy"], [12.8, 35.0, 2], [12.9, 27.7, 6], [13.9, 27.0, 4], [14.9, 26.8, 2], [14.9, 32.8, 4], [18.1, 27.0, 4], [19.1, 39.4, 2], [21.0, 44.9, 2], [23.7, 33.3, 4], [25.6, 32.3, 2], [29.3, 38.1, 2], [35.3, 60.9, 2], [205.0, 296.7, 2], [305.4, 435.9, 10], [425.4, 601.9, 2]], "BEB_cross_section_Å²": {"10 eV": 0.229, "12 eV": 0.876, "15 eV": 2.52, "20 eV": 6.43, "30 eV": 12.2, "50 eV": 16.9, "70 eV": 17.9, "100 eV": 17.3, "200 eV": 13.6, "500 eV": 7.92, "1000 eV": 4.79}, "its_peak": {"eV": 72, "Å²": 17.9}, "BEB_rate_coefficient_for_Maxwellian_electrons_m³_per_s": {"kT = 2 eV": {"value": 4.8e-16, "with_the_methods'_highest_and_lowest_ionisation_energies": [4.4e-16, 5.9e-16]}, "kT = 3 eV": {"value": 3.7e-15, "with_the_methods'_highest_and_lowest_ionisation_energies": [3.5e-15, 4.2e-15]}, "kT = 5 eV": {"value": 2.4e-14, "with_the_methods'_highest_and_lowest_ionisation_energies": [2.3e-14, 2.5e-14]}, "kT = 10 eV": {"value": 1.2e-13, "with_the_methods'_highest_and_lowest_ionisation_energies": [1.2e-13, 1.3e-13]}}, "on_G₀W₀'s_levels": {"G₀W₀_levels_[binding_eV,kinetic_eV,electrons,make-up]": [[9.6, 33.0, 4, "63% C 2p"], [11.7, 37.1, 2, "51% C 2p, 24% H 1s"], [12.3, 28.1, 6, "57% C 2p, 39% H 1s"], [13.2, 26.7, 4, "57% C 2p, 32% H 1s"], [13.8, 26.7, 2, "59% C 2p, 24% H 1s"], [14.2, 35.4, 4, "40% N 2p, 39% C 2p"], [17.1, 27.9, 4, "62% C 2p, 25% H 1s"], [17.4, 40.7, 2, "47% C 2p, 22% N 2p"], [18.8, 44.0, 2, "26% C 2p, 23% N 2p"], [20.8, 34.1, 4, "49% C 2s, 35% H 1s"], [22.2, 33.0, 2, "43% C 2s, 28% H 1s"], [26.0, 39.5, 2, "48% C 2s, 23% H 1s"], [30.4, 61.9, 2, "43% N 2s, 27% C 2s"], [184.7, 296.3, 2, "99% B 1s", "DFT's"], [279.4, 435.4, 10, "99% C 1s", "DFT's"], [394.0, 601.2, 2, "99% N 1s", "DFT's"]], "BEB_cross_section_Å²": {"10 eV": 0.111, "12 eV": 0.72, "15 eV": 2.92, "20 eV": 7.24, "30 eV": 13.6, "50 eV": 18.5, "70 eV": 19.4, "100 eV": 18.7, "200 eV": 14.6, "500 eV": 8.48, "1000 eV": 5.11}, "its_peak": {"eV": 71, "Å²": 19.4}, "BEB_rate_coefficient_for_Maxwellian_electrons_m³_per_s": {"kT = 2 eV": 4.7e-16, "kT = 3 eV": 3.9e-15, "kT = 5 eV": 2.6e-14, "kT = 10 eV": 1.4e-13}, "agreement": "Its first level, at 9.60 eV, is 4% above ωB97M-V's vertical ionisation energy. Its peak is 9% above that on Hartree–Fock's levels, and its rate at kT = 3 eV is 6% above theirs."}, "in_ωB97M-V": {"dipole_moment_D": 7.33, "mean_polarisability_Å³": 13.3}, "atoms_in_ωB97X-D3(BJ)_Å": "B 0.000 0.000 0.000; C 1.581 -0.295 -0.196; H 2.227 0.385 0.387; H 1.799 -1.318 0.155; H 1.907 -0.245 -1.250; C -0.480 0.084 1.545; H 0.134 0.770 2.156; H -1.535 0.388 1.658; H -0.387 -0.916 2.002; C -0.969 -0.878 -0.956; H -2.033 -0.590 -0.882; H -0.684 -0.838 -2.022; H -0.907 -1.937 -0.651; C -0.479 3.988 -1.445; C -0.316 2.623 -0.950; N -0.188 1.557 -0.563; H 0.493 4.376 -1.781; H -1.185 3.991 -2.288; H -0.869 4.627 -0.641", "run_times": ["ωB97X-D3(BJ) relaxations of a neutral species, with its vibrations, and its single points in four functionals and with spin–orbit coupling, and its ions at that structure, its Hartree–Fock orbitals and its dipole in small fields, in PySCF (19 atoms): 436 s on 8 vCPUs (AMD EPYC).", "ωB97X-D3(BJ) single points of a neutral and its cation, with the neutral's Hartree–Fock orbitals and G0W0 levels, in PySCF (19 atoms): 73 s on 8 vCPUs (AMD EPYC)."]}